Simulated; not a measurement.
{"formula": "NaU(SO4)2·H2O", "space_group": "P3_221", "property": "magnetic ground state among collinear orders", "method": {"name": "r²SCAN+U (U = 1 eV on uranium)", "program": "dft", "known_error": "On oxides and halides of Ce and uranium we have tested it on only two measured magnets, which are too few to give its error."}, "notes": ["The moments are spins alone, and a site's is that within a sphere whose radius is about 0.4 of its atom's shortest bond.", "The values with spin–orbit coupling rest on a further run, with no atom moved and the spins started along c. All the others leave it out. A small change in an actinide's spin doesn't show that the coupling matters little.", "The moments on uranium are the spins alone, without the orbital moment, which opposes the spin and is usually as large or larger. The real moments on uranium, and their order, may be quite different, or they may vanish.", "In our tests on UO₂, CeO₂ and CeF₃, the gap in r²SCAN+U was about 1 to 3 eV too narrow (against the measured gaps in Chen and Kaltsoyannis, J. Phys. Chem. C 126, 11426, 2022; Lukens et al., Chemical Science, 2023; and Itoh et al., Journal of Luminescence, 2009).", "With spin–orbit coupling a gap in r²SCAN+U is usually too narrow, so it needn't be nearer the real one than the gap without."], "caution": "Some of these results are doubtful; see the notes after them.", "structure": {"cell": {"a": 7.071, "c": 12.878}, "sites": [["Na", "3a", 0.4736, 0, "2/3"], ["U", "3b", 0.4342, 0, "1/6"], ["H", "6c", 0.0463, 0.1001, 0.1304], ["S", "6c", 0.0109, 0.4525, 0.5865], ["O", "3b", 0.0786, 0, "1/6"], ["O", "6c", 0.1204, 0.6166, 0.155], ["O", "6c", 0.1313, 0.3905, 0.0146], ["O", "6c", 0.1309, 0.6376, 0.6592], ["O", "6c", 0.1622, 0.4079, 0.5263]], "relaxed_in": "r²SCAN+U (U = 1 eV on uranium)", "starting_structure": "a measured one from the Crystallography Open Database"}, "values": {"magnetic_order": "ferromagnetic", "kind_of_order_is_decided_in_this_method": false, "net_moment_μB_per_formula_unit": 3.0, "magnetisation_T": 0.19, "site_moments_μB": {"U": 2.59}, "with_spin_orbit": {"sizes_of_spin_moments_μB": {"U": 2.49}, "net_spin_moment_μB_per_formula_unit": 2.9}, "without_it_on_the_same_k_points": {"sizes_of_spin_moments_μB": {"U": 2.59}, "net_spin_moment_μB_per_formula_unit": 3.0}, "list_of_orders": [{"order": "spins opposed in all of the U–U pairs at 5.62 Å and all at 6.83 Å", "energy_meV_per_magnetic_atom": -0.1}, {"order": "spins opposed in 1/3 of the U–U pairs at 5.62 Å and 1/3 at 6.83 Å", "energy_meV_per_magnetic_atom": -0.1}, {"order": "spins opposed in 1/3 of the U–U pairs at 5.62 Å and all at 6.83 Å", "energy_meV_per_magnetic_atom": -0.1}, {"order": "spins opposed in 2/3 of the U–U pairs at 5.62 Å and none at 6.83 Å", "energy_meV_per_magnetic_atom": 0.0}, {"order": "parallel spins", "energy_meV_per_magnetic_atom": 0}]}, "ground_state": {"method": "r²SCAN+U", "program": "dft", "energy_above_hull_meV_per_atom": 14}, "notes_on_the_results": {"notes": ["By their coarse meshes of k-points, the list's energies can be several meV off.", "The lowest orders that were compared lie within 1 meV per magnetic atom of each other, so in this method the crystal would order only below about 10 K, if at all, unless other pairs of spins couple more strongly.", "The magnetic order is undecided, since the lowest states are too close to rank with confidence. One of them has a net moment of 1.0 μB per formula unit, and the values are for another.", "This is the lowest state found from seven collinear starts. The list's distances and energies, per U, are from rougher runs with fewer k-points, on the structure relaxed from parallel spins. With the full k-points, and relaxed only where that promised a gain, the best other state (spins opposed in 2/3 of the pairs at 5.62 Å and 2/3 at 6.83 Å) lies 0.1 meV per U higher. The list leaves out further states, from +0.1 up.", "The electrons with a U may settle in several states, and this is the lowest that a search found in this cell.", "The ground state's band edges weren't searched for again with spin–orbit coupling, so its gap with that may be too wide."]}}